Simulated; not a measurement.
{"series": "Zr through openings in monolayer 1T-PtS₂", "what_changes": "the opening", "about": "These values are gathered from the members' own records, and the series may have further members that aren't given here. A pair of members is compared in the methods that have both. The methods disagree on it if two put it in opposite orders, each by more than any stated margin, and it's otherwise too close to tell if one is within that margin. Signs are counted likewise. A percentage is null where the mean size is within the margin. Agreement between methods doesn't show that they're right.", "quantities": [{"quantity": "the barrier for one neutral atom to pass through, from where it lands on the upper face (0 where it falls into the opening; a low one can hide a deep trap, as it leaves out the energy to get away), in eV", "methods_and_checks": ["Plane-wave PAW DFT in our DFT code, on a neutral, free-standing sheet. r²SCAN+rVV10 (in TaS₂ and NbS₂, rev-vdW-DF2) relaxed the minima and paths, which the learned potential PET-MAD-S 1.6 proposed, and the other functionals are single points at its structures. The barriers are unchecked, as we found no measured one for a metal's passage through a known opening. Against related measurements, mostly on supported sheets or bulk crystals, r²SCAN+rVV10 missed two of our marks. Taking a top under the free atom's energy plus 0.3 eV as passable, it gave 4 of 5 reported outcomes (3 of them inferred with DFT's help), but not the only one that was blocked, Au at bilayer silica. For K on graphene it gave a binding 46% (0.46 eV) stronger, and a height just over 7% lower, than those on graphite, against marks of 25% and 7%. It met our marks on 6 bond lengths in graphene's holes (1.2% off on average; 4 are EXAFS fits of N-doped carbon powders) and on adatoms' sites and magnetism (5 of 6 right, but not Co's site). The search can miss a lower path or minimum. A second one, with other random starts and twice the effort, moved 5 of 58 random cases' barriers by over 0.1 eV: one down by 0.4 eV (53%), and four up by 8 to 14%. Another learned potential led DFT to a barrier over 0.1 eV lower in 2 of 27 (by 4 to 5%), and to such a deeper minimum in 1 of 28 (by 7% of its binding). Cells about twice as large moved 10 barriers by 0.05 eV on average (1.5% of their mean, but 45% of the smallest), and their binding energies by up to 7%, though the cases that depend most on the k-mesh weren't among them. In 4 cases VASP, on the same structures, differed by up to 0.02 eV in the barrier (at most 8%) and up to 0.13 eV in the binding energy (29% of that one)."], "members": [{"member": "no defect", "note": "A trap lies on the path, out of which the atom has to climb about 2.4 eV in r²SCAN+rVV10, more than the barrier from above. The finer k-mesh moved r²SCAN+rVV10's barrier from 0.34 to 0.45 eV, so it probably depends on the cell's size too.", "r²SCAN+rVV10": 0.45, "HSE06+rVV10": 0.5, "rev-vdW-DF2": 0.43, "RPBE": 0.45}, {"member": "one S vacancy in the upper face", "note": "A trap lies on the path, out of which the atom has to climb about 4.7 eV in r²SCAN+rVV10, more than the barrier from above. On the way from below the atom meets a trap, out of which it has to climb about 3.7 eV in r²SCAN+rVV10, more than the barrier from that side. In r²SCAN+rVV10 the cell's moment is 0 μB at the upper landing and 4 at the top, so the barrier assumes that the spin changes freely on the way.", "r²SCAN+rVV10": 2.83, "HSE06+rVV10": 2.94, "rev-vdW-DF2": 2.61, "RPBE": 2.37}, {"member": "two S vacancies, one in each face and as close as they can be", "note": "A trap lies on the path, out of which the atom has to climb about 2.4 eV in r²SCAN+rVV10, more than the barrier from above. In r²SCAN+rVV10 the opening holds the atom 1.9 eV more tightly than the perfect sheet does, so getting away costs more than passing. The finer k-mesh moved r²SCAN+rVV10's barrier from 0.29 to 0.16 eV, so it probably depends on the cell's size too. ", "r²SCAN+rVV10": 0.16, "HSE06+rVV10": 0.19, "rev-vdW-DF2": 0.12, "RPBE": 0.09}], "agreement": {"margin": 0.1, "all methods": {"on_each_member's_sign": {"agree": 2, "disagree": 0, "too_close_to_tell": 1}, "on_each_pair's_order": {"agree": 3, "disagree": 0}}, "HSE06+rVV10 against r²SCAN+rVV10": {"on_each_member's_sign": {"agree": 3, "disagree": 0}, "on_each_pair's_order": {"agree": 3, "disagree": 0}, "mean_difference": 0.0633, "mean_absolute_difference_as_percent_of_the_mean_size": 5.5, "mean_absolute_difference_in_changes_between_members_as_percent_of_their_mean_size": 3.0}, "rev-vdW-DF2 against r²SCAN+rVV10": {"on_each_member's_sign": {"agree": 3, "disagree": 0}, "on_each_pair's_order": {"agree": 3, "disagree": 0}, "mean_difference": -0.0933, "mean_absolute_difference_as_percent_of_the_mean_size": 8.1, "mean_absolute_difference_in_changes_between_members_as_percent_of_their_mean_size": 7.5}, "RPBE against r²SCAN+rVV10": {"on_each_member's_sign": {"agree": 2, "disagree": 0, "too_close_to_tell": 1}, "on_each_pair's_order": {"agree": 3, "disagree": 0}, "mean_difference": -0.177, "mean_absolute_difference_as_percent_of_the_mean_size": 15.4, "mean_absolute_difference_in_changes_between_members_as_percent_of_their_mean_size": 17.2}}}, {"quantity": "the atom's binding energy in the deepest minimum that was found at the opening with the sheet's atoms in their places, from the free atom (positive where it binds), in eV", "methods_and_checks": ["Plane-wave PAW DFT in our DFT code, on a neutral, free-standing sheet. r²SCAN+rVV10 (in TaS₂ and NbS₂, rev-vdW-DF2) relaxed the minima and paths, which the learned potential PET-MAD-S 1.6 proposed, and the other functionals are single points at its structures. The barriers are unchecked, as we found no measured one for a metal's passage through a known opening. Against related measurements, mostly on supported sheets or bulk crystals, r²SCAN+rVV10 missed two of our marks. Taking a top under the free atom's energy plus 0.3 eV as passable, it gave 4 of 5 reported outcomes (3 of them inferred with DFT's help), but not the only one that was blocked, Au at bilayer silica. For K on graphene it gave a binding 46% (0.46 eV) stronger, and a height just over 7% lower, than those on graphite, against marks of 25% and 7%. It met our marks on 6 bond lengths in graphene's holes (1.2% off on average; 4 are EXAFS fits of N-doped carbon powders) and on adatoms' sites and magnetism (5 of 6 right, but not Co's site). The search can miss a lower path or minimum. A second one, with other random starts and twice the effort, moved 5 of 58 random cases' barriers by over 0.1 eV: one down by 0.4 eV (53%), and four up by 8 to 14%. Another learned potential led DFT to a barrier over 0.1 eV lower in 2 of 27 (by 4 to 5%), and to such a deeper minimum in 1 of 28 (by 7% of its binding). Cells about twice as large moved 10 barriers by 0.05 eV on average (1.5% of their mean, but 45% of the smallest), and their binding energies by up to 7%, though the cases that depend most on the k-mesh weren't among them. In 4 cases VASP, on the same structures, differed by up to 0.02 eV in the barrier (at most 8%) and up to 0.13 eV in the binding energy (29% of that one)."], "members": [{"member": "no defect", "note": "In its deepest minimum the guest has taken the site of one Pt, which it has pushed 2.0 Å away. That minimum still counts, as that atom keeps at least half of its bonds. The finer k-mesh moved r²SCAN+rVV10's barrier from 0.34 to 0.45 eV, so it probably depends on the cell's size too.", "r²SCAN+rVV10": 7.69, "HSE06+rVV10": 7.93, "rev-vdW-DF2": 7.93, "RPBE": 7.15}, {"member": "one S vacancy in the upper face", "note": "In r²SCAN+rVV10 a minimum with an atom of the sheet out of its place lies 1.56 eV deeper. In its deepest minimum the guest has taken the site of one Pt, which it has pushed 2.0 Å away. That minimum still counts, as that atom keeps at least half of its bonds.", "r²SCAN+rVV10": 7.68, "HSE06+rVV10": 7.95, "rev-vdW-DF2": 7.89, "RPBE": 7.04}, {"member": "two S vacancies, one in each face and as close as they can be", "note": "In r²SCAN+rVV10 a minimum with an atom of the sheet out of its place lies 2.11 eV deeper. The finer k-mesh moved r²SCAN+rVV10's barrier from 0.29 to 0.16 eV, so it probably depends on the cell's size too. ", "r²SCAN+rVV10": 7.4, "HSE06+rVV10": 7.79, "rev-vdW-DF2": 7.37, "RPBE": 6.34}], "agreement": {"margin": 0.1, "all methods": {"on_each_member's_sign": {"agree": 3, "disagree": 0}, "on_each_pair's_order": {"agree": 2, "disagree": 0, "too_close_to_tell": 1}}, "HSE06+rVV10 against r²SCAN+rVV10": {"on_each_member's_sign": {"agree": 3, "disagree": 0}, "on_each_pair's_order": {"agree": 2, "disagree": 0, "too_close_to_tell": 1}, "mean_difference": 0.3, "mean_absolute_difference_as_percent_of_the_mean_size": 4.0, "mean_absolute_difference_in_changes_between_members_as_percent_of_their_mean_size": 51.7}, "rev-vdW-DF2 against r²SCAN+rVV10": {"on_each_member's_sign": {"agree": 3, "disagree": 0}, "on_each_pair's_order": {"agree": 2, "disagree": 0, "too_close_to_tell": 1}, "mean_difference": 0.14, "mean_absolute_difference_as_percent_of_the_mean_size": 2.1, "mean_absolute_difference_in_changes_between_members_as_percent_of_their_mean_size": 93.1}, "RPBE against r²SCAN+rVV10": {"on_each_member's_sign": {"agree": 3, "disagree": 0}, "on_each_pair's_order": {"agree": 2, "disagree": 0, "too_close_to_tell": 1}, "mean_difference": -0.747, "mean_absolute_difference_as_percent_of_the_mean_size": 9.8, "mean_absolute_difference_in_changes_between_members_as_percent_of_their_mean_size": 179.3}}}]}